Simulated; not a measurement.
{"formula": "InZrSe2", "space_group": "C2/m", "property": "optical response and colour of a metal", "method": {"name": "r²SCAN+rVV10", "program": "dft", "known_error": "In our tests on 21 metals, its reflectance near 633 nm missed the measured one by 4 percentage points in the median, but by 19 to 28 in copper, TiN and AuAl₂, and in an earlier test by 38 in VN."}, "notes": ["The spectrum is that of independent particles, without local fields or spin–orbit coupling. The free electrons' damping isn't calculated, but taken as 0.1 eV. The transitions between bands are smeared by 0.1 eV, and their lifetimes, which would smooth peaks and dips, are left out.", "A reflectance is a flat surface's at normal incidence, and the colour is that of its mirror reflection in daylight. They and ε are means over polarisations. The film is free-standing and has that mean ε, and the sunlight is AM1.5G. The sphere is far smaller than the wavelength, and a value for a range is a mean over photon energy.", "The lowest plasmon is taken as the first energy at which ε₁ rises through zero with an ε₂ under 2, or under 5 if that zero is sharp. The strongest peak of energy loss can lie far higher. Over 8 eV ε₁ often grazes zero, so the plasmon can be many eV wide, and another zero could have counted. Its energy hasn't been tested against measurement."], "structure": {"cell": {"a": 6.426, "b": 3.666, "c": 8.87, "beta": 94.7}, "sites": [["In", "2a", 0, 0, 0], ["Zr", "2d", 0, 0.5, 0.5], ["Se", "4i", 0.1893, 0, 0.6859]], "relaxed_in": "r²SCAN+rVV10", "starting_structure": "a calculated one from the Alexandria database"}, "values": {"unscreened_plasma_energy_of_free_electrons_eV": 3.95, "least_unscreened_plasma_energy_over_polarisations_eV": 1.92, "polarisation_of_plasmon_and_onset": "in the direction in which the crystal conducts best", "lowest_plasmon_eV": 17.23, "interband_onset_eV": null, "reflectance_percent": {"450 nm": 36, "550 nm": 41, "633 nm": 38, "650 nm": 37}, "permittivity_at_633_nm": {"ε1": 7.1, "ε2": 11}, "interband_ε2": {"0.5 eV": 22, "0.75 eV": 12, "1 eV": 6.1, "1.25 eV": 4.3, "1.5 eV": 3.2, "2 eV": 11, "3 eV": 7.0, "5 eV": 12}, "colour_CIELAB": {"L*": 70, "a*": -4, "b*": 5, "C*": 6}, "sunlight_absorbed_by_an_opaque_piece_percent": 56, "daylight_through_a_10_nm_film_percent": 38, "width_of_hyperbolic_range_eV": 0.48, "absorption_of_a_small_sphere_in_water_um2_per_um3": {"400 to 700 nm": 19, "700 to 1350 nm": 10}, "mean_interband_ε2_from_800_to_2500_nm": 8.9}, "ground_state": {"method": "r²SCAN+rVV10", "program": "dft", "energy_above_hull_meV_per_atom": 74, "magnetic_order": "none"}, "notes_on_the_results": {"notes": ["The free electrons' plasma energy is 3.95 eV (4.9 along b, 4.3 along a and 1.9 perpendicular to the ab plane). The plasmon is given for light polarised in the direction in which the crystal conducts best. That polarisation's ε₁ first rises through zero at 1.55 eV, but with an ε₂ of 4.9 that is too damped to count as a plasmon. With such a loss a zero counts only if its width is under a fifth of its energy, and this one's width is 0.41 eV. The lowest zero that is sharp, or has little loss, is the plasmon at 17.23 eV.", "Up to 8 eV, the mean ε₂ of the transitions between bands has local peaks of 23 at 0.6 eV, 12 at 2.1 eV and 12 at 5.1 eV. For light polarised in the direction in which the crystal conducts best, the ε₂ of the transitions between bands is already over 1 at 0.3 eV, the lowest energy that is looked at, so no onset is given. A clear window, in which it stays under 1 just above the plasmon, is looked for only where the plasmon lies under 5 eV.", "At 633 nm, depending on the polarisation, the reflectance runs from 34 to 41%, a contrast of 7 points.", "Between 0.5 and 5 eV, a small sphere of it in water absorbs with its most prominent peak at 1.44 eV, where its cross-section for each volume is 20 μm² per μm³ and ε is −3.1 + 4.3i for the polarisation that absorbs most. By 5 eV that cross-section has risen further, to 36. The sphere's plasmon needs ε₁ near −3.5 and a small ε₂.", "From 0.92 eV to 1.40 eV the crystal is hyperbolic: ε₁ is negative for one polarisation and positive for another, and in both larger in size than ε₂. The loss matters least at 1.11 eV, where ε is −16 + 6.5i along b and 7.8 + 3.0i at 3° from c. Its lower end is set by the positive ε₁, and just beyond it ε is 4.7 + 4.7i along c. Its upper end is set by the negative ε₁, and just beyond it ε is −4.1 + 4.3i along b."]}, "run_times": {"this_property": ["r²SCAN+rVV10 single point with independent-particle optics (4 atoms, 576 k-points, 65 bands, k·p interpolation between the k-points): 95 s on 4 vCPUs (Intel Xeon)."]}}